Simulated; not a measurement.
{"material": "amorphous Ga₀.₉Hf₀.₁O₁.₅₅ on InP", "family": "amorphous insulators on silicon, germanium and other cubic channels", "design": {"channel": "InP", "host": "Ga", "guest": "Hf", "share": 0.1, "nitrogen": 0}, "what": "one periodic stack of amorphous Ga₀.₉Hf₀.₁O₁.₅₅ and InP(001), with two interfaces", "formula": "Ga58Hf6In48O111P40", "method": "A stack is periodic, with two abrupt interfaces on InP(001), and has no native oxide, interlayer, hydrogen or fixed charge. Both of the channel's faces end in In. The insulator has just enough extra anions to take the electrons of the faces' cut bonds. The insulator was melted and quenched between the faces by the learned potential PET-MAD, with every mass set to 25 u, under restraints that keep the channel whole, its back bonds free of anions, the anions apart and the film unpolarised. Then r²SCAN relaxed it for up to about eight steps at one k-point, with the channel's inner planes held, and lined up the two sides by the potentials at their atoms. The insulator's edges are medians over 6 cells of the glass alone, which PET-MAD quenched and r²SCAN relaxed. They are from PBE0 with 1/ε∞ of exact exchange, in one snapshot of PET-MAD's zero-point and 300 K vibrations. The channel's edges are HSE06's at r²SCAN's lattice, with the valence edge raised as spin–orbit coupling raises r²SCAN's. The code is our DFT code, but for the channel's lattice and spin–orbit shift and the glass's ε∞, which are VASP's.", "check_against_measurements": {"summary": "This method failed its check, against internal photoemission from one group on 12 channels and photoemission from seven groups on silicon. Between channels, a change in the insulator's conduction edge over the channel's valence edge was 0.68 eV off (root mean square), where 0.5 was allowed and predicting no change gives 0.70. A change of insulator was 0.69 eV off for electrons, against 0.64, and 0.87 for holes, against 0.92. Without silica, both were about twice as far off as predicting no change. Against internal photoemission, the conduction edges of insulators other than silica lay 0.5 eV too low on silicon, on average, and 0.5 eV too high on germanium. Barriers for holes were 0.7 eV too high on average, and Al₂O₃'s and HfO₂'s on silicon 0.9 to 2.3 eV too high. Nine of the alloy channels weren't compared, SiGe among them. The channel's gap, which the barrier for electrons subtracts, is unchecked, as are the density, the permittivity and the bonds.", "properties": {}}, "caveats": ["The potential feels no long-range field, and it sets where the ions near the interface end up, and so the interface's dipole. Melting eight pairs again in r²SCAN moved their mean barriers by up to 0.7 eV, and the standard errors leave that out.", "A stack has a gap if r²SCAN gives it over 0.3 eV at its one k-point. The others are averaged in, and the mean is unsound if they are the majority.", "By our own rule, a cell is partly crystallised if its cations' strongest Bragg peak is over half a perfect crystal's. Glassy ones have 0.15 to 0.4 of it, and some lie between.", "The hybrid's gaps of these glasses can miss those of real films by about 2 eV either way. Silica's is 9.9 eV against a measured 8.9 (Afanas'ev and Stesmans, 2000)."], "this_stack": {"electron_barrier_ev": 1.003, "hole_barrier_ev": 2.539, "r2scan_gap_at_one_k_point_ev": 1.464}, "mean_of_all_stacks": {"electron_barrier_ev": 0.848, "hole_barrier_ev": 2.694, "percent_with_a_gap": 100.0}, "partly_crystallised": false, "strongest_bragg_peak_of_the_cations": 0.177, "mean_atom_of_the_channel_faces": {"bonds_to_insulator_anions": 2.562, "bonds_to_insulator_cations": 0.5, "bonds_along_the_face": 0.0, "share_with_under_four_bonds": 0.0}, "largest_force_left_ev_angstrom": 0.125, "quench_ps": 13.8, "structure_from_learned_potential": {"lattice_angstrom": [[11.81, 0.0, 0.0], [0.0, 11.81, 0.0], [0.0, 0.0, 33.025]], "sites_fractional": [["In", 0.0297, 0.9883, 0.4612], ["In", 0.2846, 0.2699, 0.4396], ["In", 0.0169, 0.5227, 0.4295], ["In", 0.2644, 0.755, 0.4493], ["In", 0.4754, 0.0039, 0.4482], ["In", 0.7528, 0.1657, 0.465], ["In", 0.5207, 0.4817, 0.4459], ["In", 0.7709, 0.7881, 0.4563], ["P", 0.1312, 0.3718, 0.3956], ["P", 0.3811, 0.1268, 0.3955], ["P", 0.1338, 0.8762, 0.4045], ["P", 0.3914, 0.6254, 0.4063], ["P", 0.6481, 0.354, 0.4058], ["P", 0.8836, 0.1016, 0.4084], ["P", 0.6243, 0.8797, 0.4085], ["P", 0.8617, 0.6435, 0.403], ["In", 0.9924, 0.2424, 0.3592], ["In", 0.2478, 0.9995, 0.3567], ["In", 0.0025, 0.7575, 0.3587], ["In", 0.2602, 0.5085, 0.3576], ["In", 0.512, 0.2591, 0.3568], ["In", 0.7499, 0.9993, 0.3597], ["In", 0.5063, 0.7523, 0.3596], ["In", 0.7464, 0.4978, 0.3594], ["P", 0.125, 0.125, 0.3129], ["P", 0.375, 0.375, 0.3129], ["P", 0.125, 0.625, 0.3129], ["P", 0.375, 0.875, 0.3129], ["P", 0.625, 0.125, 0.3129], ["P", 0.875, 0.375, 0.3129], ["P", 0.625, 0.625, 0.3129], ["P", 0.875, 0.875, 0.3129], ["In", 0.0, 0.0, 0.2682], ["In", 0.25, 0.25, 0.2682], ["In", 0.0, 0.5, 0.2682], ["In", 0.25, 0.75, 0.2682], ["In", 0.5, 0.0, 0.2682], ["In", 0.75, 0.25, 0.2682], ["In", 0.5, 0.5, 0.2682], ["In", 0.75, 0.75, 0.2682], ["P", 0.125, 0.375, 0.2235], ["P", 0.375, 0.125, 0.2235], ["P", 0.125, 0.875, 0.2235], ["P", 0.375, 0.625, 0.2235], ["P", 0.625, 0.375, 0.2235], ["P", 0.875, 0.125, 0.2235], ["P", 0.625, 0.875, 0.2235], ["P", 0.875, 0.625, 0.2235], ["In", 0.0, 0.25, 0.1788], ["In", 0.25, 0.0, 0.1788], ["In", 0.0, 0.75, 0.1788], ["In", 0.25, 0.5, 0.1788], ["In", 0.5, 0.25, 0.1788], ["In", 0.75, 0.0, 0.1788], ["In", 0.5, 0.75, 0.1788], ["In", 0.75, 0.5, 0.1788], ["P", 0.125, 0.125, 0.1341], ["P", 0.375, 0.375, 0.1341], ["P", 0.125, 0.625, 0.1341], ["P", 0.375, 0.875, 0.1341], ["P", 0.625, 0.125, 0.1341], ["P", 0.875, 0.375, 0.1341], ["P", 0.625, 0.625, 0.1341], ["P", 0.875, 0.875, 0.1341], ["In", 0.9967, 0.003, 0.0886], ["In", 0.2499, 0.2542, 0.0882], ["In", 0.0125, 0.4947, 0.0886], ["In", 0.25, 0.7475, 0.0875], ["In", 0.5028, 0.9977, 0.0898], ["In", 0.7552, 0.243, 0.0895], ["In", 0.501, 0.4946, 0.0895], ["In", 0.745, 0.7568, 0.091], ["P", 0.1447, 0.388, 0.0382], ["P", 0.3793, 0.1261, 0.0473], ["P", 0.1223, 0.8789, 0.0437], ["P", 0.3751, 0.6139, 0.045], ["P", 0.6224, 0.3604, 0.0461], ["P", 0.8807, 0.1312, 0.0405], ["P", 0.636, 0.8881, 0.0436], ["P", 0.8823, 0.6327, 0.0524], ["In", 0.0243, 0.2511, 0.9986], ["In", 0.2573, 0.0038, 0.003], ["In", 0.9654, 0.7785, 0.0062], ["In", 0.2807, 0.5011, 0.9841], ["In", 0.5034, 0.2393, 0.9983], ["In", 0.7467, 0.0261, 0.9908], ["In", 0.5154, 0.742, 0.0107], ["In", 0.7641, 0.4942, 0.0157], ["O", 0.9249, 0.1179, 0.5974], ["Ga", 0.6296, 0.7325, 0.6626], ["Ga", 0.0998, 0.9054, 0.8692], ["Ga", 0.4981, 0.5648, 0.8594], ["O", 0.1795, 0.9908, 0.8321], ["O", 0.4838, 0.713, 0.6538], ["O", 0.3152, 0.6323, 0.7173], ["Ga", 0.0114, 0.3116, 0.4954], ["O", 0.8016, 0.0709, 0.9249], ["O", 0.85, 0.8154, 0.7785], ["Ga", 0.0978, 0.1335, 0.7528], ["Ga", 0.2391, 0.0902, 0.5975], ["O", 0.7202, 0.622, 0.6869], ["Ga", 0.7899, 0.4396, 0.5029], ["O", 0.784, 0.5047, 0.5556], ["O", 0.667, 0.0828, 0.6656], ["O", 0.6452, 0.665, 0.7719], ["O", 0.8634, 0.0694, 0.818], ["Hf", 0.3515, 0.8105, 0.9349], ["O", 0.7012, 0.7788, 0.6141], ["Ga", 0.3919, 0.6576, 0.5658], ["Ga", 0.3527, 0.4829, 0.7309], ["O", 0.1056, 0.4108, 0.8442], ["O", 0.5266, 0.0026, 0.7401], ["O", 0.1972, 0.7828, 0.5088], ["O", 0.2166, 0.3863, 0.6183], ["O", 0.5939, 0.0951, 0.4807], ["O", 0.9142, 0.7768, 0.6833], ["Ga", 0.4041, 0.3601, 0.9146], ["O", 0.4576, 0.2889, 0.6299], ["Ga", 0.731, 0.4646, 0.6902], ["O", 0.0894, 0.5694, 0.6853], ["Ga", 0.9286, 0.9308, 0.6949], ["Ga", 0.7989, 0.1274, 0.6403], ["O", 0.2492, 0.6548, 0.9513], ["Ga", 0.1178, 0.6945, 0.9246], ["O", 0.7161, 0.2247, 0.8504], ["Ga", 0.2436, 0.1568, 0.9279], ["Ga", 0.5234, 0.1557, 0.7577], ["Ga", 0.2892, 0.425, 0.5138], ["O", 0.1401, 0.6718, 0.5838], ["Ga", 0.8539, 0.7956, 0.6282], ["O", 0.1593, 0.1395, 0.9757], ["O", 0.9744, 0.9425, 0.9007], ["Ga", 0.1913, 0.142, 0.843], ["O", 0.888, 0.6257, 0.7428], ["Ga", 0.2874, 0.2247, 0.6959], ["O", 0.8602, 0.9574, 0.6442], ["O", 0.2238, 0.4847, 0.7646], ["O", 0.2439, 0.3861, 0.9297], ["O", 0.891, 0.2103, 0.6734], ["Hf", 0.1393, 0.6285, 0.522], ["O", 0.5871, 0.481, 0.8232], ["O", 0.9792, 0.7338, 0.944], ["O", 0.4434, 0.213, 0.7138], ["O", 0.3788, 0.3977, 0.4683], ["O", 0.4917, 0.6991, 0.9467], ["O", 0.9389, 0.8513, 0.5825], ["Ga", 0.4643, 0.1937, 0.8528], ["O", 0.3041, 0.865, 0.775], ["Ga", 0.668, 0.9882, 0.7077], ["O", 0.0614, 0.9828, 0.6722], ["Ga", 0.7525, 0.7254, 0.7397], ["O", 0.7738, 0.2884, 0.5094], ["O", 0.1097, 0.1277, 0.8922], ["O", 0.3782, 0.885, 0.4781], ["O", 0.4982, 0.8962, 0.9198], ["O", 0.5486, 0.6671, 0.558], ["O", 0.4495, 0.4426, 0.9618], ["O", 0.7085, 0.3063, 0.9234], ["O", 0.3388, 0.8084, 0.5705], ["Ga", 0.6249, 0.5314, 0.5501], ["Ga", 0.3551, 0.7432, 0.6788], ["Hf", 0.9715, 0.3123, 0.7059], ["Ga", 0.5903, 0.7802, 0.9003], ["O", 0.921, 0.8597, 0.4826], ["O", 0.6761, 0.8308, 0.7043], ["O", 0.0529, 0.8145, 0.8264], ["O", 0.8942, 0.6414, 0.6264], ["Ga", 0.4768, 0.0508, 0.9326], ["Ga", 0.1033, 0.3482, 0.5789], ["Ga", 0.9772, 0.5021, 0.8615], ["O", 0.4884, 0.7163, 0.8657], ["O", 0.1596, 0.1956, 0.5678], ["Ga", 0.8545, 0.3503, 0.936], ["O", 0.8584, 0.446, 0.8911], ["O", 0.1715, 0.3092, 0.49], ["O", 0.1508, 0.4624, 0.5405], ["O", 0.3554, 0.3278, 0.5514], ["Ga", 0.3756, 0.9584, 0.7416], ["Ga", 0.8667, 0.4906, 0.7756], ["O", 0.5008, 0.4512, 0.7368], ["O", 0.8163, 0.3826, 0.8158], ["O", 0.3442, 0.5559, 0.6066], ["O", 0.3203, 0.0099, 0.9379], ["Ga", 0.2112, 0.9952, 0.6816], ["O", 0.5504, 0.4292, 0.58], ["O", 0.8878, 0.4037, 0.9856], ["Ga", 0.9052, 0.7917, 0.5327], ["Ga", 0.5972, 0.2891, 0.6004], ["Ga", 0.9602, 0.0977, 0.9122], ["Ga", 0.3761, 0.3987, 0.6016], ["Hf", 0.8037, 0.2133, 0.7947], ["O", 0.3107, 0.1952, 0.8743], ["O", 0.1332, 0.2505, 0.7123], ["Hf", 0.1709, 0.555, 0.628], ["O", 0.8234, 0.9966, 0.7294], ["O", 0.1933, 0.8218, 0.9037], ["O", 0.4007, 0.2171, 0.9455], ["Ga", 0.9288, 0.6119, 0.6837], ["O", 0.5516, 0.182, 0.5578], ["O", 0.5756, 0.929, 0.5512], ["O", 0.7415, 0.2307, 0.5996], ["Ga", 0.2914, 0.9129, 0.5243], ["O", 0.3628, 0.4904, 0.8741], ["Ga", 0.4955, 0.3367, 0.6843], ["Ga", 0.6903, 0.1584, 0.9012], ["O", 0.3236, 0.585, 0.5219], ["O", 0.9287, 0.4328, 0.4757], ["O", 0.5181, 0.3238, 0.8773], ["Ga", 0.1557, 0.8772, 0.7862], ["Ga", 0.2079, 0.805, 0.6013], ["O", 0.3579, 0.8491, 0.9914], ["O", 0.5509, 0.0974, 0.8861], ["O", 0.3327, 0.3819, 0.689], ["O", 0.2248, 0.7277, 0.6492], ["O", 0.7352, 0.4413, 0.7466], ["Ga", 0.5574, 0.5527, 0.9499], ["O", 0.6346, 0.3729, 0.6644], ["O", 0.6465, 0.5087, 0.4936], ["Ga", 0.1729, 0.1511, 0.5123], ["Ga", 0.1633, 0.6141, 0.7324], ["O", 0.2514, 0.0756, 0.7303], ["O", 0.026, 0.4724, 0.6062], ["O", 0.0465, 0.9812, 0.7605], ["O", 0.3291, 0.1553, 0.4902], ["O", 0.2628, 0.1203, 0.6513], ["O", 0.9609, 0.2364, 0.9385], ["Ga", 0.866, 0.8427, 0.9241], ["O", 0.9441, 0.2081, 0.7554], ["O", 0.1516, 0.9529, 0.6013], ["O", 0.4337, 0.1642, 0.8017], ["Ga", 0.6404, 0.7977, 0.5615], ["O", 0.5913, 0.0997, 0.9695], ["O", 0.6449, 0.6028, 0.991], ["O", 0.6722, 0.1874, 0.7621], ["Ga", 0.1251, 0.3797, 0.789], ["O", 0.3432, 0.0464, 0.5597], ["O", 0.9281, 0.5862, 0.8189], ["O", 0.1375, 0.6094, 0.4617], ["O", 0.7869, 0.0797, 0.5258], ["O", 0.9672, 0.3124, 0.5497], ["Ga", 0.8474, 0.2022, 0.5565], ["O", 0.6107, 0.5243, 0.8993], ["O", 0.0207, 0.1561, 0.4872], ["O", 0.8871, 0.4536, 0.6837], ["Ga", 0.2103, 0.4683, 0.8829], ["Ga", 0.6341, 0.0609, 0.5355], ["O", 0.154, 0.2225, 0.7966], ["O", 0.8486, 0.8862, 0.9777], ["Ga", 0.8903, 0.9656, 0.7799], ["Hf", 0.6936, 0.3929, 0.8643], ["O", 0.3327, 0.8977, 0.6902], ["O", 0.1593, 0.9963, 0.5081], ["O", 0.7407, 0.7879, 0.901], ["Ga", 0.4088, 0.1828, 0.5371], ["O", 0.0929, 0.5716, 0.8924], ["Ga", 0.9929, 0.9859, 0.6102], ["O", 0.9658, 0.6445, 0.5348], ["O", 0.7513, 0.7625, 0.5219], ["Ga", 0.61, 0.5187, 0.7689], ["Ga", 0.9158, 0.5567, 0.5806], ["O", 0.002, 0.422, 0.7586], ["Ga", 0.9674, 0.7163, 0.79], ["O", 0.1002, 0.7312, 0.7589]]}, "structure_after_r2scan": {"lattice_angstrom": [[11.81, 0.0, 0.0], [0.0, 11.81, 0.0], [0.0, 0.0, 33.025]], "sites_fractional": [["In", 0.0203, 0.984, 0.4605], ["In", 0.2778, 0.2665, 0.439], ["In", 0.0088, 0.5181, 0.429], ["In", 0.2572, 0.7508, 0.4493], ["In", 0.4675, 0.0003, 0.4485], ["In", 0.7439, 0.1636, 0.4642], ["In", 0.513, 0.4786, 0.4454], ["In", 0.7623, 0.7828, 0.4555], ["P", 0.1264, 0.3702, 0.3949], ["P", 0.3769, 0.1243, 0.3953], ["P", 0.1295, 0.8742, 0.4045], ["P", 0.3877, 0.6237, 0.4063], ["P", 0.6434, 0.3513, 0.4061], ["P", 0.8784, 0.1001, 0.4082], ["P", 0.6188, 0.8787, 0.4084], ["P", 0.8561, 0.6419, 0.4025], ["In", 0.9889, 0.2389, 0.359], ["In", 0.2447, 0.9964, 0.3565], ["In", 0.0001, 0.755, 0.3587], ["In", 0.2575, 0.5063, 0.3577], ["In", 0.5086, 0.2562, 0.3568], ["In", 0.7468, 0.9969, 0.3597], ["In", 0.5035, 0.7502, 0.3594], ["In", 0.7429, 0.4945, 0.3594], ["P", 0.125, 0.125, 0.3129], ["P", 0.375, 0.375, 0.3129], ["P", 0.125, 0.625, 0.3129], ["P", 0.375, 0.875, 0.3129], ["P", 0.625, 0.125, 0.3129], ["P", 0.875, 0.375, 0.3129], ["P", 0.625, 0.625, 0.3129], ["P", 0.875, 0.875, 0.3129], ["In", 0.0, 0.0, 0.2682], ["In", 0.25, 0.25, 0.2682], ["In", 0.0, 0.5, 0.2682], ["In", 0.25, 0.75, 0.2682], ["In", 0.5, 0.0, 0.2682], ["In", 0.75, 0.25, 0.2682], ["In", 0.5, 0.5, 0.2682], ["In", 0.75, 0.75, 0.2682], ["P", 0.125, 0.375, 0.2235], ["P", 0.375, 0.125, 0.2235], ["P", 0.125, 0.875, 0.2235], ["P", 0.375, 0.625, 0.2235], ["P", 0.625, 0.375, 0.2235], ["P", 0.875, 0.125, 0.2235], ["P", 0.625, 0.875, 0.2235], ["P", 0.875, 0.625, 0.2235], ["In", 0.0, 0.25, 0.1788], ["In", 0.25, 0.0, 0.1788], ["In", 0.0, 0.75, 0.1788], ["In", 0.25, 0.5, 0.1788], ["In", 0.5, 0.25, 0.1788], ["In", 0.75, 0.0, 0.1788], ["In", 0.5, 0.75, 0.1788], ["In", 0.75, 0.5, 0.1788], ["P", 0.125, 0.125, 0.1341], ["P", 0.375, 0.375, 0.1341], ["P", 0.125, 0.625, 0.1341], ["P", 0.375, 0.875, 0.1341], ["P", 0.625, 0.125, 0.1341], ["P", 0.875, 0.375, 0.1341], ["P", 0.625, 0.625, 0.1341], ["P", 0.875, 0.875, 0.1341], ["In", 0.9942, 0.0044, 0.0883], ["In", 0.2477, 0.2557, 0.0878], ["In", 0.0108, 0.4955, 0.0887], ["In", 0.2484, 0.7486, 0.0874], ["In", 0.5003, 0.0001, 0.0893], ["In", 0.7526, 0.245, 0.0891], ["In", 0.4991, 0.4961, 0.0893], ["In", 0.7428, 0.7589, 0.0907], ["P", 0.14, 0.3883, 0.0372], ["P", 0.3766, 0.1285, 0.0459], ["P", 0.1176, 0.8781, 0.043], ["P", 0.3708, 0.6136, 0.0444], ["P", 0.6182, 0.3611, 0.045], ["P", 0.8754, 0.1312, 0.0396], ["P", 0.6315, 0.8889, 0.0423], ["P", 0.8794, 0.6331, 0.0519], ["In", 0.0154, 0.2534, 0.9974], ["In", 0.25, 0.0059, 0.0028], ["In", 0.9584, 0.7805, 0.0055], ["In", 0.2745, 0.5008, 0.9842], ["In", 0.4965, 0.2438, 0.9957], ["In", 0.7387, 0.027, 0.9901], ["In", 0.5096, 0.7423, 0.0096], ["In", 0.7592, 0.4969, 0.0151], ["O", 0.9132, 0.1148, 0.5964], ["Ga", 0.6164, 0.7303, 0.6616], ["Ga", 0.0888, 0.9035, 0.8689], ["Ga", 0.4872, 0.5641, 0.8584], ["O", 0.1677, 0.9882, 0.8314], ["O", 0.4703, 0.7123, 0.6528], ["O", 0.3004, 0.628, 0.7157], ["Ga", 0.0028, 0.3074, 0.4944], ["O", 0.7895, 0.0699, 0.9239], ["O", 0.838, 0.8129, 0.7779], ["Ga", 0.0839, 0.1323, 0.7524], ["Ga", 0.2257, 0.0864, 0.5969], ["O", 0.7071, 0.6192, 0.6852], ["Ga", 0.7804, 0.4355, 0.5021], ["O", 0.7741, 0.5018, 0.5546], ["O", 0.6568, 0.0815, 0.6651], ["O", 0.6321, 0.6635, 0.7698], ["O", 0.8523, 0.0666, 0.8178], ["Hf", 0.3401, 0.8094, 0.9355], ["O", 0.6882, 0.7762, 0.6131], ["Ga", 0.3805, 0.654, 0.5659], ["Ga", 0.3388, 0.4798, 0.7302], ["O", 0.0942, 0.4105, 0.8436], ["O", 0.5139, 0.9993, 0.7388], ["O", 0.186, 0.7794, 0.5083], ["O", 0.204, 0.3825, 0.6174], ["O", 0.5844, 0.0953, 0.4801], ["O", 0.9005, 0.7738, 0.6826], ["Ga", 0.3928, 0.3594, 0.9136], ["O", 0.4461, 0.2858, 0.6291], ["Ga", 0.7178, 0.4626, 0.6894], ["O", 0.0758, 0.5662, 0.6846], ["Ga", 0.9157, 0.9277, 0.6939], ["Ga", 0.7881, 0.1256, 0.6395], ["O", 0.2394, 0.6531, 0.951], ["Ga", 0.1079, 0.6929, 0.9244], ["O", 0.705, 0.2221, 0.8509], ["Ga", 0.2325, 0.154, 0.927], ["Ga", 0.5117, 0.1519, 0.7568], ["Ga", 0.2795, 0.4215, 0.5128], ["O", 0.1277, 0.6675, 0.5831], ["Ga", 0.8409, 0.7923, 0.6274], ["O", 0.1507, 0.1414, 0.975], ["O", 0.9625, 0.9408, 0.8998], ["Ga", 0.178, 0.1394, 0.8422], ["O", 0.8752, 0.6233, 0.7421], ["Ga", 0.2747, 0.2206, 0.6954], ["O", 0.8476, 0.9543, 0.6431], ["O", 0.2094, 0.4808, 0.7633], ["O", 0.2342, 0.3877, 0.9286], ["O", 0.8824, 0.2059, 0.6725], ["Hf", 0.1289, 0.6247, 0.5211], ["O", 0.5766, 0.4801, 0.8222], ["O", 0.9689, 0.7321, 0.9434], ["O", 0.4315, 0.2097, 0.713], ["O", 0.3686, 0.3971, 0.467], ["O", 0.4801, 0.6958, 0.9456], ["O", 0.9266, 0.8475, 0.5816], ["Ga", 0.4513, 0.1908, 0.8521], ["O", 0.2909, 0.8627, 0.7745], ["Ga", 0.656, 0.9862, 0.7069], ["O", 0.0489, 0.9786, 0.6714], ["Ga", 0.7414, 0.7244, 0.7387], ["O", 0.7601, 0.2854, 0.5093], ["O", 0.0969, 0.1251, 0.8911], ["O", 0.3692, 0.8813, 0.4779], ["O", 0.4874, 0.8942, 0.9199], ["O", 0.5371, 0.6635, 0.557], ["O", 0.4416, 0.4384, 0.9613], ["O", 0.6953, 0.306, 0.9235], ["O", 0.3265, 0.8042, 0.5704], ["Ga", 0.6155, 0.5286, 0.5491], ["Ga", 0.3414, 0.7407, 0.6782], ["Hf", 0.9587, 0.3095, 0.7054], ["Ga", 0.5785, 0.7794, 0.8995], ["O", 0.9122, 0.8542, 0.4816], ["O", 0.6647, 0.8289, 0.703], ["O", 0.0411, 0.812, 0.8262], ["O", 0.8831, 0.6387, 0.6254], ["Ga", 0.4656, 0.0491, 0.9319], ["Ga", 0.0919, 0.345, 0.5778], ["Ga", 0.9658, 0.5006, 0.8612], ["O", 0.4809, 0.7152, 0.8638], ["O", 0.1494, 0.1926, 0.5666], ["Ga", 0.8423, 0.3485, 0.9355], ["O", 0.8469, 0.443, 0.8901], ["O", 0.1627, 0.3052, 0.4888], ["O", 0.1403, 0.4581, 0.5391], ["O", 0.3458, 0.3246, 0.5506], ["Ga", 0.3629, 0.9557, 0.7411], ["Ga", 0.8535, 0.4884, 0.7752], ["O", 0.4874, 0.4501, 0.7357], ["O", 0.8024, 0.3803, 0.8149], ["O", 0.3321, 0.5516, 0.6063], ["O", 0.3092, 0.0084, 0.9372], ["Ga", 0.1979, 0.9927, 0.6814], ["O", 0.5409, 0.4262, 0.5789], ["O", 0.8803, 0.4031, 0.9844], ["Ga", 0.8947, 0.7875, 0.5317], ["Ga", 0.5859, 0.2865, 0.5996], ["Ga", 0.9466, 0.0962, 0.9106], ["Ga", 0.3629, 0.3945, 0.6011], ["Hf", 0.7901, 0.2102, 0.7953], ["O", 0.298, 0.1926, 0.873], ["O", 0.12, 0.2473, 0.7111], ["Hf", 0.1587, 0.5519, 0.6276], ["O", 0.8116, 0.9932, 0.7287], ["O", 0.1827, 0.8207, 0.9035], ["O", 0.3898, 0.2157, 0.9438], ["Ga", 0.9154, 0.609, 0.683], ["O", 0.5406, 0.1771, 0.5579], ["O", 0.565, 0.9246, 0.5479], ["O", 0.7305, 0.2289, 0.5991], ["Ga", 0.2814, 0.9084, 0.524], ["O", 0.3517, 0.4902, 0.8726], ["Ga", 0.4827, 0.3336, 0.6836], ["Ga", 0.6751, 0.1573, 0.9021], ["O", 0.3132, 0.5819, 0.5216], ["O", 0.9177, 0.4257, 0.4738], ["O", 0.5056, 0.3215, 0.8758], ["Ga", 0.1429, 0.8751, 0.7861], ["Ga", 0.1944, 0.8014, 0.6004], ["O", 0.3508, 0.8489, 0.9915], ["O", 0.5378, 0.0949, 0.8849], ["O", 0.3197, 0.3778, 0.6884], ["O", 0.2118, 0.7247, 0.6484], ["O", 0.7223, 0.44, 0.7457], ["Ga", 0.548, 0.5508, 0.9495], ["O", 0.6218, 0.3697, 0.664], ["O", 0.638, 0.5067, 0.4928], ["Ga", 0.1639, 0.1475, 0.5112], ["Ga", 0.1491, 0.6106, 0.732], ["O", 0.239, 0.0736, 0.7298], ["O", 0.0153, 0.4695, 0.6049], ["O", 0.034, 0.98, 0.7602], ["O", 0.3216, 0.1516, 0.4898], ["O", 0.249, 0.1169, 0.6508], ["O", 0.9484, 0.2339, 0.9371], ["Ga", 0.8555, 0.841, 0.9239], ["O", 0.9299, 0.2065, 0.7552], ["O", 0.138, 0.9494, 0.5998], ["O", 0.4223, 0.1612, 0.8006], ["Ga", 0.6288, 0.794, 0.5602], ["O", 0.5834, 0.102, 0.9669], ["O", 0.6382, 0.6023, 0.9894], ["O", 0.6609, 0.1812, 0.7616], ["Ga", 0.111, 0.3777, 0.7887], ["O", 0.3314, 0.0422, 0.5597], ["O", 0.9163, 0.5837, 0.8183], ["O", 0.1294, 0.6055, 0.4608], ["O", 0.777, 0.0764, 0.5252], ["O", 0.9565, 0.3083, 0.5484], ["Ga", 0.836, 0.2001, 0.5557], ["O", 0.5988, 0.5218, 0.8985], ["O", 0.0119, 0.1525, 0.4859], ["O", 0.8738, 0.4503, 0.6828], ["Ga", 0.1996, 0.4693, 0.8821], ["Ga", 0.624, 0.0584, 0.5345], ["O", 0.14, 0.2206, 0.796], ["O", 0.8432, 0.8887, 0.9769], ["Ga", 0.8778, 0.9634, 0.7794], ["Hf", 0.6807, 0.391, 0.8637], ["O", 0.319, 0.8948, 0.6899], ["O", 0.1512, 0.9928, 0.5069], ["O", 0.7287, 0.7894, 0.901], ["Ga", 0.3978, 0.1783, 0.5374], ["O", 0.0818, 0.5722, 0.8911], ["Ga", 0.9799, 0.9822, 0.609], ["O", 0.955, 0.64, 0.5336], ["O", 0.741, 0.7579, 0.5213], ["Ga", 0.597, 0.5169, 0.7679], ["Ga", 0.9049, 0.5539, 0.5798], ["O", 0.9889, 0.4206, 0.7579], ["Ga", 0.9555, 0.7141, 0.7898], ["O", 0.0877, 0.7288, 0.7584]]}, "definitions": "The barrier for holes is the channel's valence edge less the insulator's, and that for electrons is the insulator's conduction edge less the channel's. By our own rule, the glass's valence edge passes over one filled level for every 20 anions, which in oxides usually puts it 0.2 to 0.7 eV under the highest, and with nitrogen can put it further. Its conduction edge passes over up to as many empty levels that are spread over fewer than ten atoms.", "run_times": ["r²SCAN and HSE06 on the channel's crystal in our DFT code (8 atoms): 28 s on 16 vCPUs (AMD EPYC).", "melt, quench and vibrations of the glass with PET-MAD, 6 runs (120 atoms): 2,593 to 2,874 s each on 4 vCPUs (AMD EPYC).", "r²SCAN relaxation of the glass in our DFT code, 6 runs (120 atoms): 208 to 909 s each on 16 vCPUs (AMD EPYC, Intel Xeon).", "levels of the glass in our DFT code, once with HSE06 and twice with dielectric-dependent PBE0, 6 runs (120 atoms): 415 to 1,217 s each on 16 vCPUs (AMD EPYC, Intel Xeon).", "melt and quench of the insulator on the channel with PET-MAD, 10 runs (263 atoms): 613 to 1,457 s each on 16 vCPUs (AMD EPYC, Intel Xeon).", "r²SCAN relaxation of the stack in our DFT code, 10 runs (263 atoms): 248 to 883 s each on 16 vCPUs (AMD EPYC, Intel Xeon)."]}